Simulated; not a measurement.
{"formula": "C13H11ClF2N2O3", "space_group": "P-1", "property": "orbital make-up of the electronic states", "method": {"name": "r²SCAN+rVV10, with Löwdin's projections of the states", "program": "our DFT code", "known_error": "In our tests on 61 crystals, our DFT code and VASP agreed within 0.05 eV on a centre and 1 point on a share nine times in ten, but another choice of orbitals often changes a share by 10 to 60% of itself, and typically moves a centre by 0.1 eV, or by 0.3 for an early metal's d and 0.7 for a metal's p."}, "notes": ["Our DFT code projects the states on free atoms' orbitals, made orthogonal by Löwdin's method, and our own script averages over energy, so counts and shares are approximate.", "A shell's centre is the mean energy of the middle 80% of its filled states, over all its element's atoms, and its marks are the means around their 10% and 90% points. Its count includes its share of the bonds, so a formally empty shell has one too.", "Energies are from the valence-band top, and states are counted down to −12 eV. A shell may have gaps between its marks, so its centre is a mean and needn't be a level. Weight in a distant band can pull a mark far out, and the centre too.", "The shares of the highest filled and the lowest empty state are means over any states that are degenerate with them. Those within 0.3 eV can differ, since a flatter band nearby can outweigh that state.", "The rest of the states lies in shells that aren't named, such as most elements' outer s, or in no orbital, as between the atoms.", "The remaining notes are on the crystal's structure and ground state.", "In a crystal of molecules, the gap in r²SCAN+rVV10 was typically 35 to 45% narrower than by G₀W₀ in our tests."], "caution": "Some of these results are doubtful; see the notes after them.", "values": {"filled_shells": {"C 2p": {"electrons_per_atom": 2.6, "centre_eV": -5.49, "lower_mark_eV": -9.8, "upper_mark_eV": -1.6}, "H 1s": {"electrons_per_atom": 0.7, "centre_eV": -5.6, "lower_mark_eV": -10.0, "upper_mark_eV": -2.8}, "O 2p": {"electrons_per_atom": 4.4, "centre_eV": -4.82, "lower_mark_eV": -9.2, "upper_mark_eV": -1.6}, "N 2p": {"electrons_per_atom": 3.6, "centre_eV": -3.72, "lower_mark_eV": -9.4, "upper_mark_eV": -1.3}, "Cl 3p": {"electrons_per_atom": 5.0, "centre_eV": -3.2, "lower_mark_eV": -6.7, "upper_mark_eV": -1.7}, "F 2p": {"electrons_per_atom": 5.2, "centre_eV": -5.86, "lower_mark_eV": -9.3, "upper_mark_eV": -3.8}}, "shares_within_0.3_eV_of_the_valence_band_top_percent": {"C 2p": 80, "N 2p": 9, "Cl 3p": 7, "O 2p": 2, "H 1s": 1, "the rest": 1}, "shares_within_0.3_eV_of_the_conduction_band_bottom_percent": {"C 2p": 71, "N 2p": 13, "O 2p": 8, "Cl 3p": 3, "H 1s": 1, "the rest": 4}, "shares_of_the_highest_filled_state_percent": {"C 2p": 80, "N 2p": 8, "Cl 3p": 7, "O 2p": 3, "H 1s": 1, "the rest": 1}, "shares_of_the_lowest_empty_state_percent": {"C 2p": 70, "N 2p": 13, "O 2p": 8, "Cl 3p": 3, "H 1s": 1, "the rest": 4}}, "structure": {"cell": {"a": 6.046, "b": 8.402, "c": 13.112, "alpha": 91.31, "beta": 99.81, "gamma": 105.03}, "sites": [["C", "2i", 0.0194, 0.2701, 0.0664], ["C", "2i", 0.0417, 0.2409, 0.5486], ["C", "2i", 0.0538, 0.4703, 0.8276], ["C", "2i", 0.1524, 0.4818, 0.1909], ["C", "2i", 0.1164, 0.3257, 0.4554], ["C", "2i", 0.1954, 0.6939, 0.9593], ["C", "2i", 0.2309, 0.5607, 0.9043], ["C", "2i", 0.3103, 0.0978, 0.854], ["C", "2i", 0.377, 0.7915, 0.0397], ["C", "2i", 0.3854, 0.2019, 0.3948], ["C", "2i", 0.4129, 0.0603, 0.3256], ["C", "2i", 0.4679, 0.0157, 0.8369], ["C", "2i", 0.4664, 0.8784, 0.7645], ["H", "2i", -0.0254, 0.3646, 0.4091], ["H", "2i", 0.0569, 0.1692, 0.0257], ["H", "2i", 0.1062, 0.8665, 0.4754], ["H", "2i", -0.015, 0.3255, 0.5961], ["H", "2i", 0.0737, 0.3656, 0.784], ["H", "2i", 0.1318, 0.0753, 0.8151], ["H", "2i", 0.1834, 0.2021, 0.5953], ["H", "2i", 0.27, 0.4299, 0.4752], ["H", "2i", 0.2871, 0.8112, 0.7318], ["H", "2i", 0.3949, 0.5287, 0.9212], ["H", "2i", 0.4459, 0.2081, 0.1958], ["O", "2i", 0.1658, 0.2052, 0.3858], ["O", "2i", 0.3294, 0.914, 0.0946], ["O", "2i", 0.4461, 0.705, 0.5522], ["N", "2i", 0.1903, 0.3565, 0.1404], ["N", "2i", 0.4108, 0.22, 0.9325], ["Cl", "2i", 0.3802, 0.5917, 0.2862], ["F", "2i", 0.2019, 0.9515, 0.2889], ["F", "2i", 0.4597, 0.025, 0.6125]], "relaxed_in": "r²SCAN+rVV10", "starting_structure": "a measured one from the Crystallography Open Database"}, "ground_state": {"method": "r²SCAN+rVV10", "program": "our DFT code", "energy_above_hull_meV_per_atom": 314, "magnetic_order": "none"}, "notes_on_the_results": {"notes": ["What a shell has below the lowest energy that is counted, as in the 2s bands of N, O and F, is left out, so its count can be short. That limit may run through a band here, so the marks and centres of H 1s may depend on it.", "The remaining notes are on the crystal's structure and ground state.", "Its volume ends 10% smaller and its cell's c ends 7% shorter than in the measured structure from which it began. The calculation leaves out thermal and zero-point expansion."]}, "run_times": {"this_property": ["Our DFT code, r²SCAN+rVV10 single point with density of states (64 atoms, 45 k-points, 350-point k-mesh for the density of states): 2.5 min on 16 vCPUs (AMD EPYC)."]}}